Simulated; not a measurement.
{"fragment": "BH2", "formula": "BH2", "covered_by": "acac*, 3 in the cell, or 1.8 a nm²", "abbreviations": {"acac": "acetylacetonate, C5H7O2"}, "face": "Ru(10-15)", "about": "Part of a network of reactions for the thermal atomic layer deposition of Ru on itself. The slab was cut from the crystal at rev-vdW-DF2's lattice (a = 2.711, c = 4.276 Å), and is 7.2 Å thick, with its lowest 50% of atoms held. It has narrow (0001) terraces, between steps of both close-packed sorts. In rev-vdW-DF2's tests of this slab with Cl, CO and an adatom, a finer k-mesh than the energies' moved an energy of adsorption by up to 0.01 eV (0.6%), a wider cell (where the site was the same) by 0.01 eV (0.6%), and more held layers by 0.13 eV (7.0%), where the percentages are of those energies' mean size.", "method": "Plane-wave PAW DFT in our DFT code. rev-vdW-DF2 made the structures and vibrations, from starts that learned potentials proposed, and r²SCAN+rVV10, optB88-vdW and RPBE are single points on those structures. optB88-vdW is close kin to rev-vdW-DF2, so their agreement shows little. RPBE has no dispersion, so it binds large fragments too weakly, to the slab and to each other. A star marks what is adsorbed. Energies are electronic, with no zero-point energy unless they say so. PET-MAD ran with D3 dispersion. The slab is Ru100, with its lowest 50 atoms held, in a cell of 1.69 nm² by 25 Å, with a dipole correction. Its k-mesh is 2×2 shifted for structures and 2×2 shifted for energies, which are extrapolated from a Gaussian smearing of 0.2 eV. Each energy had a search for lower electronic states. rev-vdW-DF2's also tested for a magnet, and the other methods have spin only where it found one. In a bond or a structure the slab's atoms are marked (s) and the layer's (l), and z is from the slab's highest atom under the layer alone. Atoms count as bonded within 1.22 times the sum of their covalent radii plus 0.1 Å, and hollows of different stacking aren't told apart. Wavenumbers are with the slab held still, so by the reduced mass the stretch of a bond to one of its atoms is too low, by up to about half where that atom is much the lighter. The layer is held still too, so the stretch of a heavy atom's bond to one of its light atoms can be several times too low. The layer's copies are spectators, and whatever the equation names is added to them. Every structure has that same count, which stay whole on the slab but are arranged anew, and its energy is taken against the layer alone, as its own search arranged it, which needn't be the lowest way. What is added can squeeze the spectators into the rest of a small cell, which can cost more than on a wide face at this coverage. Only a metal atom that is added, bare or in a complex, may bond to spectators, and not if one of its ligands is their like. Any other bond to one counts as another species, and so as another step. Whether such a layer would form, or last at a process's temperature, isn't tested here.", "the_layer_alone_in_rev-vdW-DF2": {"copies_by_their_bonds": {"C to 1 Ru (×2); O to 1 Ru; O to 2 Ru": 1, "O to 2 Ru (×2)": 1, "C to 1 Ru (×2); O to 1 Ru (×2)": 1}}, "known_errors": ["Against 9 binding energies of H, O and small molecules on Ru, Rh and Ir, derived from measurements, the mean absolute error was 0.33 eV (29% of the mean size) in rev-vdW-DF2, 0.49 (43%) in r²SCAN+rVV10, 0.33 (29%) in optB88-vdW and 0.29 (25%) in RPBE. In rev-vdW-DF2, all of them were too strong. RPBE's error is mostly that of NH₃ and two alkanes, which it binds too weakly or not at all. In rev-vdW-DF2, 7 differences between them of over 0.2 eV (0.61 on average) were 25% off, and 100% had the right sign. So rev-vdW-DF2 missed our pass mark (0.2 eV and 25%, with differences under 50% off and 85% right in sign). Trends between faces are barely tested. No measured case had a halogen, a precursor or a large ligand, or was on Mo or a compound.", "That check is of clean faces. Among spectators only two values were checked, water's binding among O on Ru and CO's barrier to burning among O on Rh (with 0.44 of a layer, against the measured 0.5), and the mean absolute error was 0.18 eV (20% of the mean size) in rev-vdW-DF2, 0.33 (37%) in r²SCAN+rVV10, 0.18 (21%) in optB88-vdW and 0.27 (30%) in RPBE. These are too few for a pass.", "A lower arrangement may exist. A fragment that is no step's reactant has seldom had such a start.", "Of 161 random states and tops on covered faces, a search twice as long from another seed found one lower by over 0.1 eV for 29 (18%), by 1.12 eV at most, and only a higher one for 25. It found one for 1 of the 2 that had none.", "In 14 random cases with no spin in the narrower cells, VASP's r²SCAN+rVV10 gave the saddles' heights over their two ends within 0.008 eV of this program's on average (1.0% of their mean size), and 0.04 eV at worst."], "search": "The learned potential PET-MAD relaxed 66 starts, and then 32 changes to the lowest. Some were set aside, as it bonded to a spectator (7 starts); a spectator broke up (6 starts). Another learned potential relaxed the lowest again. DFT relaxed 4 of the proposed structures.", "reaction": "BH3(g) → BH2* + 0.5 H2(g)", "its_energy_eV": {"covered": {"rev-vdW-DF2": -3.05, "r²SCAN+rVV10": -3.34, "optB88-vdW": -2.69, "RPBE": -2.28, "range": "1.06 eV, 37% of their mean size (0.65 eV without RPBE)", "signs": "agree"}, "clean": {"rev-vdW-DF2": -2.71, "r²SCAN+rVV10": -2.93, "optB88-vdW": -2.46, "RPBE": -2.2}}, "rise_from_the_clean_face_eV": {"rev-vdW-DF2": -0.35, "r²SCAN+rVV10": -0.41, "optB88-vdW": -0.23, "RPBE": -0.08, "range": "0.33 eV, 123% of their mean size (0.18 eV without RPBE)", "signs": "agree"}, "in_rev-vdW-DF2": {"bonded": "B to 4 Ru; H to 1 Ru (×2)", "bonded_on_the_clean_face": "B to 5 Ru; H to 1 Ru", "bonds_to_the_slab_Å": {"B1–Ru(s)": [2.1, 2.1, 2.26, 2.26], "H2–Ru(s)": [1.83], "H3–Ru(s)": [1.77]}, "own_bonds_Å": {"B1–H2": 1.31, "B1–H3": 1.35}, "bader_charge_e": -0.19, "bader_charges_e": {"B1": 0.55, "H2": -0.41, "H3": -0.33}, "work_function_eV": {"the_layer_alone": 4.04, "with_it": 4.38}, "wavenumbers_cm-1": "222 431 451 549 554 1046 1355 1710 1812", "to_the_nearest_spectators_Å": ["B1–H(l) 3.15", "B1–O(l) 3.27", "H3–O(l) 3.36"], "structure_Å": "B1 0.00 0.00 0.09; H2 0.60 0.38 1.19; H3 -1.06 -0.58 0.70; Ru(s) -0.24 1.39 -1.67; Ru(s) 1.06 -0.99 -1.65; Ru(s) -1.59 -0.88 -0.96; Ru(s) 1.84 1.01 0.00; H(l) 0.88 -2.55 1.72; O(l) -2.48 1.87 1.12; O(l) -2.59 -3.35 1.81"}, "notes": ["Some of the clean face's values are from a cell of another width."], "run_times": ["a search for a fragment's layers with the learned potential PET-MAD (240 atoms): 7,437 s on 16 vCPUs (AMD EPYC).", "anneals by molecular dynamics, and relaxations with a learned potential, and not DFT (142 atoms): 126 s on one shared H100.", "relaxations with a learned potential, and not DFT, 2 runs (142 to 145 atoms): 2 to 3 s each on one shared H100.", "rev-vdW-DF2 relaxation of a slab in our DFT code, 8 runs (142 to 145 atoms): 330 to 1,334 s each on 16 vCPUs (AMD EPYC, Intel Xeon).", "rev-vdW-DF2 single point on a slab in our DFT code, with a search for lower electronic states, 4 runs (142 to 145 atoms): 78 to 1,472 s each on 16 vCPUs (AMD EPYC, Intel Xeon).", "a search for a fragment's poses with the learned potential PET-MAD (103 atoms): 138 s on 16 vCPUs (Intel Xeon).", "a search for a fragment's poses among spectators with the learned potential PET-MAD (145 atoms): 1,193 s on 16 vCPUs (Intel Xeon).", "r²SCAN+rVV10 single point on a slab in our DFT code, with a search for lower electronic states, 2 runs (142 to 145 atoms): 1,083 to 1,121 s each on 16 vCPUs (Intel Xeon).", "optB88-vdW single point on a slab in our DFT code, with a search for lower electronic states, 2 runs (142 to 145 atoms): 92 to 242 s each on 16 vCPUs (AMD EPYC, Intel Xeon).", "RPBE single point on a slab in our DFT code, with a search for lower electronic states, 2 runs (142 to 145 atoms): 64 to 66 s each on 16 vCPUs (AMD EPYC, Intel Xeon).", "rev-vdW-DF2 force constants of an adsorbate by finite differences in our DFT code (145 atoms): 1,111 s on 16 vCPUs (Intel Xeon)."]}